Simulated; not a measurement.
{"formula": "SrMnF6", "space_group": "P-31c", "property": "electric field gradients and quadrupole couplings", "method": {"name": "r²SCAN+U (U = 1.7 eV on Mn)", "program": "dft", "known_error": "In our tests on 74 crystals, none a known magnet or with a U, 83 quadrupole couplings lay typically 10% from the measured ones, but small ones can be far off, and in four salts with nearly degenerate d orbitals Fe's Mössbauer splittings were mostly 1.6 to 3 times too large."}, "notes": ["The gradients are for atoms at rest. Vzz is the tensor's principal value of largest size. A coupling is the size of eQVzz/h, for the isotope's tabulated quadrupole moment Q (Stone, IAEA, INDC(NDS)-0833, 2021).", "The gradients are those of the magnetic state, whose order, uneven filling of the orbitals or slight distortion can give a site a gradient or an asymmetry that the structure's symmetry forbids. Where it makes a site's atoms differ, the largest is given. An NQR line leaves out the hyperfine field of that order, which would split it.", "The remaining notes are on the crystal's structure and ground state.", "In our tests on five chlorides and bromides, the gap in r²SCAN with a U was up to 1.5 eV too narrow. We have tested no fluoride, whose gap may be several eV too narrow.", "r²SCAN+U can choose the wrong magnetic order, or give one to a crystal that really has none."], "caution": "The crystal's structure or ground state is in some doubt; see the notes after the results.", "values": {"sites": {"Sr": {"Vzz_1e21_V_per_m2": -0.28, "asymmetry": 0.0, "isotope": "87Sr", "quadrupole_coupling_size_MHz": 2.09, "highest_NQR_line_MHz": 0.348}, "Mn": {"Vzz_1e21_V_per_m2": -0.25, "asymmetry": 0.0, "Vzz_axis": "along c", "isotope": "55Mn", "quadrupole_coupling_size_MHz": 1.98, "highest_NQR_line_MHz": 0.595}, "F": {"Vzz_1e21_V_per_m2": 13.6, "asymmetry": 0.1}}}, "structure": {"cell": {"a": 5.219, "c": 9.823}, "sites": [["Sr", "2c", "1/3", "2/3", 0.25], ["Mn", "2b", 0, 0, 0], ["F", "12i", 0.0308, 0.2961, 0.6072]], "relaxed_in": "r²SCAN+U (U = 1.7 eV on Mn)", "starting_structure": "a calculated one from the Alexandria database"}, "ground_state": {"method": "r²SCAN+U", "program": "dft", "energy_above_hull_meV_per_atom": 31, "magnetic_order": "antiferromagnetic", "kind_of_order_is_decided_in_this_method": false}, "notes_on_the_results": {"notes": ["By Löwdin's projections, Mn's d orbitals hold 4.75 electrons, and dxy + dx²−y² − (dxz + dyz)/2 − dz² is 0.00, with z along the axis of Vzz. These counts move charge from anions to cations, so they compare only between sites with like neighbours, and to about 0.03 electron. A positive imbalance makes Vzz more positive, but uneven p orbitals, which aren't counted, often outweigh it.", "The remaining notes are on the crystal's structure and ground state.", "The crystal lies 31 meV per atom above another structure of this formula, one built by analogy with a form of SrCrF₆, in space group R-3m.", "The magnetic order is undecided, since the lowest states are too close to rank with confidence.", "The gap depends on the order: in r²SCAN+U and on the same k-points, another state, with a net moment of 3.0 μB per formula unit, has a gap that is 0.19 eV narrower."]}, "run_times": {"this_property": ["r²SCAN+U single point with electric field gradients (16 atoms, 196 k-points, spin-polarised): 21 s on 16 vCPUs (AMD EPYC).", "r²SCAN+U single point (16 atoms, 196 k-points, spin-polarised): 17 s on 16 vCPUs (AMD EPYC).", "Together these used 10 vCPU-minutes."]}}